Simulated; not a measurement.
{"formula": "Hf2Fe3Sn", "space_group": "P6_3/mmc", "property": "magnetocrystalline anisotropy and orbital moments", "method": {"name": "r²SCAN with spin–orbit coupling, in the projected form, by second variation, summed by tetrahedra, without the spins' canting", "program": "dft", "known_error": "On 20 ferromagnetic metals in our tests, given their measured structures and orders, it had the measured easy direction for 16 and the anisotropy constant within a factor of two for 10, but another order can reverse its sign. r²SCAN has no unique form for spins that can tilt. On 60 random magnets with small cells, in the DFT code but with smearing, older PAW data and coarser k-meshes, the spin–orbit part in its multicollinear form, which we trust less, differed from the projected form's by a median of 21%, and had the other sign for 6."}, "notes": ["With so heavy an element, second variation can be a third off a self-consistent result.", "The anisotropy is for 0 K, and includes the dipolar energy. We haven't tested the orbital moments against measurements.", "The remaining notes are on the crystal's structure and ground state.", "r²SCAN puts the magnetic metals Cr, Fe and Co too low in energy beside many of their compounds, so one that has been made can seem unstable, most of all where that element is among its competing phases.", "r²SCAN can give a metal moments that are too large, or that the real one lacks, and can choose the wrong order."], "caution": "The crystal's structure or ground state is in some doubt; see the notes after the results.", "values": {"anisotropy_constant_MJ_per_m3": 1.54, "anisotropy_energy_meV_per_magnetic_atom": 0.31, "easy_axis": "c", "direction_is_clear_of_the_k_point_error": true, "orbital_moments_μB": {"spins along c": {"Hf": -0.04, "Fe": 0.062}, "spins along a": {"Hf": -0.039, "Fe": 0.078}}}, "structure": {"cell": {"a": 5.142, "c": 8.403}, "sites": [["Hf", "4f", "1/3", "2/3", 0.0659], ["Fe", "6h", 0.8216, 0.6432, 0.25], ["Sn", "2a", 0, 0, 0]], "relaxed_in": "r²SCAN", "starting_structure": "a calculated one from the Alexandria database"}, "ground_state": {"method": "r²SCAN", "program": "dft", "energy_above_hull_meV_per_atom": 36, "magnetic_order": "antiferromagnetic", "kind_of_order_is_decided_in_this_method": false}, "notes_on_the_results": {"notes": ["In the calculated order, spins are parallel out to 4.46 Å, and opposed in half of the Fe–Fe pairs at 4.49 Å and in half at 5.09 Å. The real crystal's pattern can be another.", "Spin–orbit coupling is added to the collinear state by second variation. In r²SCAN the spin moments within atomic spheres are Hf ±0.54 and ±0.18; Fe ±2.42 μB. The magnetic atoms are taken to be those of Fe.", "The easy axis is c. Spins at right angles to it, along a, cost 0.309 meV per magnetic atom more, so K = 1.54 MJ/m³, to within about 0.19 from the k-points and how they are summed.", "In meV per magnetic atom, the energy along a less that along c is made of +0.318 from spin–orbit coupling in second variation with smearing, +0.075 from removing the smearing and −0.084 from the dipolar fields between the atoms (without a sample's shape). Half the change in each element's spin–orbit energy is Hf +0.197, Fe +0.049, Sn +0.018. That splits what two elements cause together equally between them, and would add up to the first part if second order were exact.", "Orbital moments are means over a site's atoms, projected on orthogonalised (Löwdin) atomic orbitals, in second variation, and positive where parallel to the atom's spin.", "The dipolar part is summed over the spin density of the run without spin–orbit coupling. It leaves out each atom's field on itself, taking an atom to be all the points that lie nearest to it. With touching spheres as the atoms, it would be −0.083 meV per magnetic atom, in place of −0.084.", "In its projected form, r²SCAN sees the spin density only along the direction that is being tested, so a tilt of the spins away from that direction has no exchange field. Symmetry lets the spins cant when they lie along some of these directions. The projected form leaves out the energy of that canting, which can exceed the whole anisotropy, and reverse its sign.", "The finest k-mesh has 3,888 points. The directions' energies are summed on it by tetrahedra, which have no smearing but converge more slowly with the k-mesh. The density, the spin and orbital moments and the elements' shares have a Gaussian smearing of 0.1 eV. The PAW data and the cutoff, of 561 eV, are the defaults of the DFT code.", "The remaining notes are on the crystal's structure and ground state.", "The magnetic order is undecided, since the lowest states are too close to rank with confidence.", "In its magnetic order, a distortion shifts atoms by up to 0.01 Å, which is averaged out in the structure that is given."]}, "run_times": {"this_property": ["r²SCAN single point (24 atoms, 144 k-points, spin-polarised): 34 s on 8 vCPUs (Intel Xeon).", "NumPy and SciPy, dipolar sum over the spin density: 12 s on 8 vCPUs (Intel Xeon).", "r²SCAN single point with force-theorem magnetic anisotropy, continued from the converged state, 2 runs (24 atoms, 144 k-points, spin-polarised): 11 min (1,152-point k-mesh for the non-self-consistent bands) and 26 min (3,888-point k-mesh for the non-self-consistent bands) on 8 vCPUs (Intel Xeon).", "Together these used 5.0 vCPU-hours."]}}